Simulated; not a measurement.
{"formula": "MgHf2Pd3", "space_group": "P4/mmm", "property": "relaxed structure and formation energy", "method": {"name": "r²SCAN", "program": "dft", "known_error": "On alloys and other crystals with few anions or none in our tests, it missed measured formation enthalpies by 0.05 eV per atom and volumes by 1.5% on average. Its competing phases and elements may have used any of our builds. Put on one zero, their energies agreed within 0.13 meV per atom in nine of ten, but about one magnetic run in fifty ended in another state."}, "notes": ["A learned potential took the relaxation's first steps, and DFT finished it. No distortion of lower symmetry was looked for, except any that an order of spins or orbitals brings, so the crystal may be unstable against one.", "The values with spin–orbit coupling rest on a further run, with no atom moved. All the others leave it out.", "The hull is built from a list of measured and predicted phases of these elements, in the same method. Most of those were relaxed by a learned potential and then loosely by DFT, which in a few left the potential's cell as it was.", "In our tests the cohesive energies of 22 transition metals missed by 0.4 eV per atom on average, and a compound carries its elements' errors in proportion.", "The states at the Fermi level are averaged over about 0.1 eV.", "A label such as Pd1 counts that element's sites, in the structure's order.", "The formation energy is relative to hcp Mg, hcp Hf and fcc Pd (ferromagnetic in r²SCAN, unlike the real metal; the moments lower that metal by about 10 meV per Pd atom).", "Our list of phases has no other structure of this formula, so none was compared."], "structure": {"cell": {"a": 3.269, "c": 9.897}, "sites": [["Mg", "1a", 0, 0, 0], ["Hf", "2g", 0, 0, 0.3266], ["Pd", "1d", 0.5, 0.5, 0.5], ["Pd", "2h", 0.5, 0.5, 0.1682]], "relaxed_in": "r²SCAN", "before_relaxation": {"source": "a calculated one from the Alexandria database", "space_group": "P4/mmm", "cell": {"a": 3.301, "c": 9.821}, "sites": [["Mg", "1a", 0, 0, 0], ["Hf", "2g", 0, 0, 0.3279], ["Pd", "1d", 0.5, 0.5, 0.5], ["Pd", "2h", 0.5, 0.5, 0.1657]]}}, "values": {"formation_energy_eV_per_atom": -0.662, "energy_above_hull_meV_per_atom": 40, "cohesive_energy_eV_per_atom": 5.12, "band_gap_eV": 0.0, "states_at_fermi_level_per_eV_per_atom": 0.66, "unenhanced_sommerfeld_coefficient_mJ_per_K2_per_mol_of_atoms": 1.55, "density_g_per_cm3": 11.0, "volume_Å3_per_atom": 17.63, "magnetic_order": "none", "formation_energy_with_spin_orbit_eV_per_atom": -0.663, "band_gap_with_spin_orbit_eV": 0.0, "states_at_fermi_level_with_spin_orbit_per_eV_per_atom": 0.63, "dimensions_of_bonding": 3, "is_polar": false, "nearest_neighbours_Å": {"Hf–Pd": 2.79, "Mg–Pd": 2.85}, "neighbours": {"Mg": "8 Pd at 2.85 Å, 2 Hf at 3.23 Å and 4 Mg at 3.27 Å", "Hf": "8 Pd (4 at 2.79 and 4 at 2.88 Å), 1 Mg at 3.23 Å and 5 Hf (4 at 3.27 and 1 at 3.43 Å)", "Pd1": "8 Hf at 2.88 Å and 6 Pd (4 at 3.27 and 2 at 3.28 Å)", "Pd2": "4 Hf at 2.79 Å, 4 Mg at 2.85 Å and 6 Pd (4 at 3.27, 1 at 3.28 and 1 at 3.33 Å)"}, "lowest_mixture_of_other_formulas": [{"formula": "HfPd", "space_group": "Cmcm", "share_of_atoms": 0.5, "formation_energy_eV_per_atom": -0.684, "structure_is_from": "the Materials Project"}, {"formula": "Mg2HfPd3", "space_group": "Cmmm", "share_of_atoms": 0.5, "formation_energy_eV_per_atom": -0.72, "structure_is_by_analogy": true}], "energy_above_that_mixture_meV_per_atom": 40}, "notes_on_the_results": {"notes": ["No lower state came from starting with parallel or opposed spins."]}, "run_times": {"relaxation_and_ground_state": ["The learned potential PET-MAD, first guess at the structure, which DFT may not use (6 atoms): 22 s on 4 vCPUs (Intel Xeon).", "r²SCAN single point, 11 runs: from 8 s (6 atoms, 288 k-points, light settings) to 31 s (12 atoms, 144 k-points, spin-polarised, light settings) on 4 vCPUs (AMD EPYC), summing to 2.8 min.", "r²SCAN relaxation (6 atoms, 384 k-points, 6 steps): 17 s on 4 vCPUs (AMD EPYC).", "r²SCAN single point with band energies (6 atoms, 432 k-points, bands at 205 k-points): 17 s on 4 vCPUs (AMD EPYC).", "r²SCAN single point with density of states (6 atoms, 243 k-points, 1,944-point k-mesh for the density of states): 9 s on 4 vCPUs (AMD EPYC).", "r²SCAN+SOC single point with density of states (6 atoms, 243 k-points, 1,944-point k-mesh for the density of states): 16 s on 16 vCPUs (AMD EPYC).", "Together these used 20 vCPU-minutes."]}}